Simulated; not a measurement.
{"formula": "Zn2HfO4", "space_group": "C2/m", "property": "surface energy and band edges", "of": {"face": "(2 0 1)", "termination": "O, with Zn at 0.85 Å beneath it as cut"}, "method": {"name": "r²SCAN on a slab, with HSE06 for the band edges that are marked so", "program": "dft", "known_error": "In our tests on ten faces, ionisation energies were on average 0.4 eV off in HSE06 and 0.8 in r²SCAN, and up to 1.1 and 1.7 too low (MgO), and seven faces' affinities 0.3 and 0.4 eV off on average, and up to 0.9 and 1.2; the surface energy is untested."}, "notes": ["The band edges are the crystal's own, and leave out the face's states in the gap.", "The cut breaks 7.1 Hf–O (2.09 Å) bonds per nm², for the two new faces together.", "The slab is bare and stoichiometric. A learned potential (PET-OMat) chose its cut and starting positions, from which r²SCAN relaxed it, with its middle held. A reconstruction may have been missed.", "The values leave out spin–orbit coupling.", "The remaining notes are on the crystal's structure and ground state.", "The gap in r²SCAN is typically 20 to 30% too narrow, by our tests."], "structure": {"cell": {"a": 11.036, "b": 3.248, "c": 5.208, "beta": 107.43}, "sites": [["Zn", "4i", 0.3345, 0, 0.4068], ["Hf", "2a", 0, 0, 0], ["O", "4i", 0.1448, 0, 0.3671], ["O", "4i", 0.4151, 0, 0.1344]], "relaxed_in": "r²SCAN", "starting_structure": "a calculated one from the Alexandria database", "slab": {"atoms": 42, "thickness_A": 19.0, "surface_cell": {"a": 3.25, "b": 8.8, "gamma": 79.4}}}, "values": {"surface_energy_J_per_m2": 1.05, "ionisation_energy_eV": 6.55, "electron_affinity_eV": 3.23, "ionisation_energy_hse06_eV": 7.35, "electron_affinity_hse06_eV": 2.8, "gap_at_face_eV": 2.64, "filled_surface_states_above_valence_top_eV": 0.68, "tensile_surface_stress_averaged_over_directions_N_per_m": 1.3, "outer_atoms_move_out_from_slab_middle_A": {"O": 0.0}}, "ground_state": {"method": "r²SCAN", "program": "dft", "energy_above_hull_meV_per_atom": 68, "magnetic_order": "none"}, "notes_on_the_results": {"notes": ["Another cut of this face gives 1.19 J/m²."]}, "run_times": {"this_property": ["The learned potential PET-OMat, first guess at the structure, which DFT may not use (7 atoms): 10 s on 4 vCPUs (AMD EPYC).", "The learned potential PET-OMat, screening and relaxations of candidate slabs, 3 runs (at most 128 atoms): from 65 s (1 face) to 2.2 min (14 faces) on 16 vCPUs, summing to 5.3 min.", "r²SCAN relaxation in a fixed cell (21 atoms, 20 k-points, cell with vacuum, 5 steps): 22 s on 4 vCPUs (AMD EPYC).", "r²SCAN single point, 2 runs: 3 s (7 atoms, 140 k-points) and 15 s (21 atoms, 28 k-points, cell with vacuum) on 4 vCPUs.", "r²SCAN relaxation in a fixed cell, 7 runs (cell with vacuum): from 15 s (28 atoms, 20 k-points, 4 steps) to 44 s (84 atoms, 5 k-points, 9 steps) on 16 vCPUs, summing to 2.8 min.", "r²SCAN single point, 10 runs: from 9 s (7 atoms, 168 k-points) to 42 s (28 atoms, 28 k-points, cell with vacuum) on 4 vCPUs (AMD EPYC), summing to 4.0 min.", "r²SCAN single point, 4 runs (cell with vacuum): from 24 s (42 atoms, 21 k-points) to 45 s (84 atoms, 14 k-points) on 16 vCPUs (AMD EPYC), summing to 2.1 min.", "r²SCAN single point with band energies, 4 runs (cell with vacuum): from 23 s (28 atoms, 28 k-points, bands at 37 k-points) to 4.4 min (84 atoms, 14 k-points, bands at 23 k-points) on 16 vCPUs, summing to 6.2 min.", "r²SCAN single point with band energies, 2 runs (7 atoms, bands at 1 k-point): 6 s (72 k-points) and 6 s (80 k-points) on 4 vCPUs (AMD EPYC).", "HSE06 single point with band energies (7 atoms, 72 k-points, bands at 2 k-points): 46 s on 16 vCPUs (Intel Xeon).", "HSE06 single point, 4 runs (cell with vacuum): from 23 s (21 atoms, 12 k-points) to 2.0 min (56 atoms, 4 k-points) on 16 vCPUs, summing to 3.6 min.", "Together these used 5.9 vCPU-hours.", "These runs were for 4 cuts of its faces together."]}}